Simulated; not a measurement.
{"formula": "TbCo9Si2", "space_group": "I4_1/amd", "property": "Bader charges", "method": {"name": "r²SCAN, with Bader's analysis of the density", "program": "our DFT code", "known_error": "In our tests on ten compounds of lanthanides with 4f in the core, our DFT code's charge on the lanthanide was 0.03 to 0.08 e higher than VASP's, and no other element's differed by more."}, "notes": ["Sites are numbered by element in the order of the structure's list, and are given only where an element's atoms differ by 0.05 e or more.", "A Bader charge is not an oxidation state: in a salt it's usually smaller, and in an alloy it also counts how the atoms share the space.", "Our own script averages the atoms' charges, and gives any maximum of the density on a bond between two like atoms of a non-metal or metalloid to those atoms.", "Electrons between the atoms, as in an electride, count as an atom's unless the density has a maximum there.", "The remaining notes are on the crystal's structure and ground state.", "Tb is calculated as trivalent, with its 4f electrons held in the core, so their moment and levels are left out. Its PAW file is pslibrary's, regenerated with an added f projector that was set by agreement with VASP.", "r²SCAN puts the magnetic metals Cr, Fe and Co too low in energy beside many of their compounds, so one that has been made can seem unstable, most of all where that element is among its competing phases.", "r²SCAN can give a metal moments that are too large, or that the real one lacks, and can choose the wrong order."], "structure": {"origin_choice": 2, "cell": {"a": 9.528, "c": 6.458}, "sites": [["Tb", "4a", 0, 0.75, 0.125], ["Co", "4b", 0, 0.25, 0.375], ["Co", "32i", 0.1217, 0.0418, 0.1904], ["Si", "8d", 0, 0, 0.5]], "relaxed_in": "r²SCAN", "starting_structure": "a calculated one from the Materials Project"}, "values": {"mean_charges_e": {"Tb": 1.64, "Co": -0.22, "Si": 0.15}, "charges_of_unlike_sites_e": {"Co1": -0.01, "Co2": -0.24}, "mean_basin_volumes_Å3": {"Tb": 15.4, "Co": 12.0, "Si": 11.5}}, "ground_state": {"method": "r²SCAN", "program": "our DFT code", "energy_above_hull_meV_per_atom": 94, "magnetic_order_without_4f_moments": "ferromagnetic"}, "run_times": {"this_property": ["Our DFT code, r²SCAN single point with Bader charges (24 atoms, 320 k-points, spin-polarised): 95 s on 16 vCPUs (AMD EPYC)."]}}